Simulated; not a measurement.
{"formula": "Ag2ZnAuCl6", "space_group": "P1", "property": "magnetic ground state among collinear orders", "method": {"name": "r²SCAN+rVV10", "program": "dft", "known_error": "On insulators without a U in our tests, it told rightly whether a magnet has a net moment or is an antiferromagnet in 124 of 135, missed measured ordered moments by 0.4 μB on average, and gave an order to 9 of 22 that really have none. Its competing phases and elements may have used any of our builds. Put on one zero, their energies agreed within 0.13 meV per atom in nine of ten, but about one magnetic run in fifty ended in another state."}, "notes": ["The moments are spins alone, and a site's is that within a sphere whose radius is about 0.4 of its atom's shortest bond.", "A label such as Cl1 counts that element's sites, in the structure's order.", "The values with spin–orbit coupling rest on a further run, with no atom moved and the spins started along c. All the others leave it out.", "Without a U, the gap in r²SCAN+rVV10 of a compound with moments on an open d shell can be several times too narrow."], "caution": "Some of these results are doubtful; see the notes after them.", "structure": {"cell": {"a": 4.878, "b": 6.401, "c": 8.3, "alpha": 77.81, "beta": 82.79, "gamma": 72.65}, "sites": [["Ag", "1a", 0, 0, 0], ["Ag", "1a", 0.3379, 0.5621, 0.9309], ["Zn", "1a", 0.9886, 0.4389, 0.2996], ["Au", "1a", 0.4652, 0.1246, 0.6053], ["Cl", "1a", 0.174, 0.8617, 0.685], ["Cl", "1a", 0.4091, 0.1481, 0.3171], ["Cl", "1a", 0.4901, 0.121, 0.8954], ["Cl", "1a", 0.7239, 0.4152, 0.5419], ["Cl", "1a", 0.8418, 0.4527, 1.0449], ["Cl", "1a", 1.1376, 0.7451, 0.2684]], "relaxed_in": "r²SCAN+rVV10", "starting_structure": "a calculated one from the Alexandria database"}, "values": {"magnetic_order": "antiferromagnetic", "kind_of_order_is_decided_in_this_method": true, "net_moment_μB_per_formula_unit": 0.0, "site_moments_μB": {"Au": [0.42, -0.42], "Cl1": [0.12, -0.12], "Cl2": [0.09, -0.09], "Cl3": [0.09, -0.09], "Cl4": [0.09, -0.09]}, "with_spin_orbit": {"sizes_of_spin_moments_μB": {"Au": 0.41}}, "without_it_on_the_same_k_points": {"sizes_of_spin_moments_μB": {"Au": 0.42}}, "list_of_orders": [{"order": "the ground state's order (spins opposed in all of the Au–Au pairs at 4.88 Å, none at 6.40 Å and all at 8.30 Å)", "energy_meV_per_magnetic_atom": -12.6}, {"order": "spins opposed in none of the Au–Au pairs at 4.88 Å, none at 6.40 Å and all at 8.30 Å", "energy_meV_per_magnetic_atom": -12.5}, {"order": "spins opposed in all of the Au–Au pairs at 4.88 Å, all at 6.40 Å and all at 8.30 Å", "energy_meV_per_magnetic_atom": -12.4}, {"order": "spins opposed in none of the Au–Au pairs at 4.88 Å, all at 6.40 Å and all at 8.30 Å", "energy_meV_per_magnetic_atom": -12.4}, {"order": "parallel spins", "energy_meV_per_magnetic_atom": 0}]}, "ground_state": {"method": "r²SCAN+rVV10", "program": "dft", "energy_above_hull_meV_per_atom": 80}, "notes_on_the_results": {"notes": ["By their coarse meshes of k-points, the list's energies can be several meV off.", "The crystal's relaxation moved far from the starting structure.", "Spins are opposed in all of the Au–Au pairs at 4.88 Å and in none at 6.40 Å. The spins form alternating (101) layers, 4.2 Å apart.", "This is the lowest state found from 13 collinear starts. The list's distances and energies, per Au, are from rougher runs with fewer k-points, on the structure relaxed from parallel spins. With the full k-points, and relaxed only where that promised a gain, this state lies 12.6 meV per Au below parallel spins. Relaxing this order promised next to no gain, so its structure is the one to which the parallel start relaxed. The list leaves out further states, from −0.1 up.", "By our own fit to the orders' energies, the couplings compete. So a non-collinear order, which this search leaves out, is likely to be lower."]}}